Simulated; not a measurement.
{"conductor": "Rh (fcc)", "space_group": "Fm-3m (225)", "shape": "a free-standing (110) film", "atoms_in_the_bare_cut's_repeat": "Rh5", "cover_on_the_upper_face": "Cl", "nominal_thickness_nm_at_r²SCAN's_lattice": 0.67, "series": ["The (110) films of Rh (fcc), with Cl on the upper face", "Covers on the 0.67 nm (110) film of Rh (fcc)"], "about": "The ballistic conductance counts the channels that are open along the current, with the atoms at rest. It's the most that this perfect periodic structure could pass, with ideal contacts, and isn't a resistivity: a real line conducts far less once it's longer than a mean free path, and roughness can scatter its surface's states most.", "method": "Plane-wave PAW DFT in VASP, in r²SCAN, PBEsol and RPBE, at 450 eV, with the datasets Cl and Rh_pv, about 13 Å of vacuum and no dipole correction. The structure is r²SCAN's, and in PBEsol and RPBE it's scaled evenly to that method's own bulk volume, without being relaxed again. The self-consistent run, which gives the work function, has a Gaussian smearing of 0.06 eV, and k-points that span 60 Å or more. In its fixed potential we took the bands and their slopes at 1836 k-points in r²SCAN, on a mesh that is 3 times as fine near the Fermi level. Our own script then continued each level linearly across its cell of that mesh, found the chemical potential at 300 K, and averaged the number of open channels over the electrons' energies. The bulk's values are calculated likewise, along the same direction. The nominal thickness is that of a layer that holds the conductor's atoms at the bulk's mean volume for an atom. The adsorption energy is over the bare film and half of a molecule of Cl2, at 0 K and with no zero-point energy, so a negative one binds. 1 fΩ m² is 10⁻¹⁵ Ω m², and one quantum is 77.5 µS.", "structure_found_by": "It's a flat cut through the crystal. It keeps r²SCAN's bulk lattice along its plane, in the shortest repeat. PBEsol relaxed all its atoms, both as cut and from a shaken start with no symmetry. The shaken one ended no lower, to within 4 meV, so r²SCAN then relaxed the other. Longer repeats and other packings weren't searched, so it needn't be the lowest form, and a real film might reconstruct or break up. One Cl atom in each repeat was then set on the upper face at 6 places in turn, and the whole film was shaken and relaxed in PBEsol. Those ended up to 0.16 eV apart, and r²SCAN relaxed the lowest, in any symmetry that it nearly had and that cost it no energy. It did the same for the next that was over 0.02 eV higher, and this is the lower of the two. Other coverages, other orders and starts beneath the face weren't tried. The cover has one atom in each repeat of the bare film, or 9.8 per nm². It's perfectly ordered, so it changes the bands but scatters nothing. Its atoms lie 2.7 Å apart, in rows that are 3.8 Å apart and run at 0° to [1-10] and 90° to [001]. r²SCAN's relaxation has 0.1 eV of smearing, and k-points that span 40 Å or more. With those it also tried a start with parallel moments and one with mixed signs. The cell is 0.059 eV lower with moments, so it was relaxed again with them, and the other methods start from those. Each method's final run also started from larger moments, whose state is taken, with no further relaxation, if it's over 3 meV lower. Another magnetic order may be lower still. The bare film, with which it's compared, is magnetic.", "tests": "Our sums gave free electrons' exact conductance within 1% in one, two and three dimensions, but they can miscount at a node or a small gap, usually upwards, unless the mesh there is very fine. Several metals' bulk conductances are within about 1% of those that a second code, our DFT code, gave by another method, and CoSi's and CuAl2's within 3%. A finer mesh moved most tested bulks' by at most about 1%. In seven films, of Cu, Ru, Mo, NiAl, MoP, CoSi and NbAs, a cutoff of 600 eV, 5 Å more vacuum, denser k-points or a finer mesh for the bands moved r²SCAN's conductance by at most 1.1%, its excess energy by 0.4% and its work function by 0.03 eV (0.7%). ", "lab_check": "The conductance hasn't been checked against measurements. The work functions missed our check, on 24 clean faces of ten elements, in films of 1.5 nm or more, against Derry, Kern and Worth's recommended values (as arXiv:1902.07811 quotes them). On average r²SCAN's were 0.28 eV (5.9%) off, PBEsol's 0.20 eV (4.2%) and RPBE's 0.41 eV (8.7%), mostly too low, where our mark was 5%. Their changes between faces were 38 to 43% off, against a mark of 35%, though about 89% had the right sign.", "doubts": ["Some of these results are doubtful; see the notes after them."], "results": {"r²SCAN": {"ballistic_conductance_along": {"[1-10]": {"in_quanta_of_2e2_over_h_per_nm_of_width": 14.6, "per_area_of_the_cross_section_per_fOhm_m2": 1.68, "the_bulk's_per_fOhm_m2": 2.31, "over_the_bulk's": 0.726, "over_the_bare_film's": 1.11, "quanta_with_the_chemical_potential_shifted_by_eV": {"-0.2": 14.7, "-0.1": 15.2, "+0.1": 14.3, "+0.2": 13.4}, "percent_in_the_up_spin": 57, "conductivity_over_the_bulk's_if_all_states_had_one_lifetime": 0.528}, "[001]": {"in_quanta_of_2e2_over_h_per_nm_of_width": 11.2, "per_area_of_the_cross_section_per_fOhm_m2": 1.29, "the_bulk's_per_fOhm_m2": 2.38, "over_the_bulk's": 0.543, "over_the_bare_film's": 0.855, "quanta_with_the_chemical_potential_shifted_by_eV": {"-0.2": 11.2, "-0.1": 11.2, "+0.1": 11.8, "+0.2": 11.5}, "percent_in_the_up_spin": 52, "conductivity_over_the_bulk's_if_all_states_had_one_lifetime": 0.277}}, "density_of_states_at_the_chemical_potential_per_eV_and_atom_of_the_conductor": 1.39, "the_bulk's_density_of_states": 1.23, "mean_of_the_two_faces'_work_functions_eV": 5.05, "adsorption_energy_eV_per_atom": -1.43, "moments_in_the_atoms'_spheres_muB": {"least": 0.0, "most": 0.98, "sum": 2.24}}, "PBEsol": {"lengths_scaled_by": 0.9935, "ballistic_conductance_along": {"[1-10]": {"in_quanta_of_2e2_over_h_per_nm_of_width": 14.7, "per_area_of_the_cross_section_per_fOhm_m2": 1.71, "the_bulk's_per_fOhm_m2": 2.33, "over_the_bulk's": 0.735, "over_the_bare_film's": 0.935, "quanta_with_the_chemical_potential_shifted_by_eV": {"-0.2": 12.5, "-0.1": 13.2, "+0.1": 14.6, "+0.2": 15.7}, "conductivity_over_the_bulk's_if_all_states_had_one_lifetime": 0.438}, "[001]": {"in_quanta_of_2e2_over_h_per_nm_of_width": 12.0, "per_area_of_the_cross_section_per_fOhm_m2": 1.39, "the_bulk's_per_fOhm_m2": 2.39, "over_the_bulk's": 0.582, "over_the_bare_film's": 0.892, "quanta_with_the_chemical_potential_shifted_by_eV": {"-0.2": 11.5, "-0.1": 12.6, "+0.1": 10.6, "+0.2": 11.9}, "conductivity_over_the_bulk's_if_all_states_had_one_lifetime": 0.27}}, "density_of_states_at_the_chemical_potential_per_eV_and_atom_of_the_conductor": 1.98, "the_bulk's_density_of_states": 1.24, "mean_of_the_two_faces'_work_functions_eV": 5.04, "adsorption_energy_eV_per_atom": -1.5, "moments_in_the_atoms'_spheres_muB": "none"}, "RPBE": {"lengths_scaled_by": 1.0128, "ballistic_conductance_along": {"[1-10]": {"in_quanta_of_2e2_over_h_per_nm_of_width": 14.2, "per_area_of_the_cross_section_per_fOhm_m2": 1.61, "the_bulk's_per_fOhm_m2": 2.26, "over_the_bulk's": 0.712, "over_the_bare_film's": 0.953, "quanta_with_the_chemical_potential_shifted_by_eV": {"-0.2": 13.3, "-0.1": 13.7, "+0.1": 15.0, "+0.2": 15.1}, "percent_in_the_up_spin": 53, "conductivity_over_the_bulk's_if_all_states_had_one_lifetime": 0.456}, "[001]": {"in_quanta_of_2e2_over_h_per_nm_of_width": 11.7, "per_area_of_the_cross_section_per_fOhm_m2": 1.33, "the_bulk's_per_fOhm_m2": 2.33, "over_the_bulk's": 0.572, "over_the_bare_film's": 0.879, "quanta_with_the_chemical_potential_shifted_by_eV": {"-0.2": 11.5, "-0.1": 11.6, "+0.1": 11.6, "+0.2": 11.8}, "percent_in_the_up_spin": 47, "conductivity_over_the_bulk's_if_all_states_had_one_lifetime": 0.257}}, "density_of_states_at_the_chemical_potential_per_eV_and_atom_of_the_conductor": 2.09, "the_bulk's_density_of_states": 1.38, "mean_of_the_two_faces'_work_functions_eV": 4.93, "adsorption_energy_eV_per_atom": -0.9, "moments_in_the_atoms'_spheres_muB": {"least": 0.0, "most": 0.35, "sum": 0.85}}}, "agreement_on_the_conductance_per_area": {"[1-10]": {"range_across_methods_as_percent_of_their_mean": 6, "it_is": "below the bulk's in every method"}, "[001]": {"range_across_methods_as_percent_of_their_mean": 8, "it_is": "below the bulk's in every method"}}, "inside_the_film": {"about": "In r²SCAN. The shares of the conductance along [1-10] weigh each state by its projections on the atoms' spheres, which favour d orbitals.", "layers": 5, "spacings_of_the_top_layers_in_the_bulk_and_here_A": [[1.345, 1.348], [1.345, 1.312], [1.345, 1.429]], "the_cover": {"atoms_per_nm2": 9.8, "height_over_the_conductor's_highest_atom_A": 1.52, "bonds_within_1.25_times_its_shortest_A": {"Rh": [2.43, 2.43]}, "percent_of_the_conductance": 5.0}, "percent_of_the_conductance_by_layer_from_the_top": [["Rh", 17.9], ["Rh", 21.0], ["Rh", 19.5], ["Rh", 17.8], ["Rh", 18.8]]}, "structure_in_r²SCAN": {"repeat_A": [[2.6902, 0.0, 0.0], [0.0, 3.8045, 0.0]], "currents'_directions": {"[1-10]": [1.0, 0.0, 0.0], "[001]": [0.0, 1.0, 0.0]}, "atoms_A": [["Rh", 0.042, 0.003, 7.541], ["Rh", 1.387, 1.905, 8.726], ["Rh", 0.042, 0.003, 10.155], ["Rh", 1.387, 1.905, 11.467], ["Rh", 0.042, 0.003, 12.815], ["Cl", 0.042, 1.905, 14.33]], "their_moments_muB": [0.98, 0.65, 0.15, 0.28, 0.16, 0.0]}, "notes_on_the_results": {"doubts": ["It has moments in r²SCAN, unlike the bulk in these runs. r²SCAN tends to overestimate a metal's moments, so they may be too large or spurious.", "The methods differ by over half on the largest moment, which is part of their spread.", "Cl atoms this close in their rows probably repel one another, so they bind more weakly than in a sparser cover, and their overlap may be much of the change in conductance."]}, "run_times": ["r²SCAN relaxation of a bulk crystal, in VASP, 2 runs (1 atoms): 15 to 30 s each on 16 vCPUs (AMD EPYC).", "r²SCAN bands of a bulk crystal, in VASP (1 atoms): 231 s on 16 vCPUs (Intel Xeon).", "PBEsol relaxation of a bulk crystal, in VASP, 2 runs (1 atoms): 5 to 12 s each on 16 vCPUs (AMD EPYC).", "PBEsol bands of a bulk crystal, in VASP (1 atoms): 99 s on 16 vCPUs (AMD EPYC).", "RPBE relaxation of a bulk crystal, in VASP, 2 runs (1 atoms): 14 to 16 s each on 16 vCPUs (AMD EPYC).", "RPBE bands of a bulk crystal, in VASP (1 atoms): 103 s on 16 vCPUs (AMD EPYC).", "PBEsol relaxation of a film, in VASP, 10 runs (5 to 6 atoms): 39 to 753 s each on 16 vCPUs (AMD EPYC, Intel Xeon).", "r²SCAN relaxation of a film, in VASP, 6 runs (5 to 6 atoms): 285 to 697 s each on 16 vCPUs (AMD EPYC, Intel Xeon).", "r²SCAN single point of a film, in VASP, 9 runs (5 to 6 atoms): 353 to 922 s each on 16 vCPUs (AMD EPYC, Intel Xeon).", "r²SCAN bands of a film, in VASP, 2 runs (5 to 6 atoms): 6,009 to 6,432 s each on 16 vCPUs (AMD EPYC, Intel Xeon).", "r²SCAN single point of a bulk crystal, in VASP (1 atoms): 80 s on 16 vCPUs (AMD EPYC).", "PBEsol bands of a film, in VASP, 2 runs (5 to 6 atoms): 2,707 to 3,235 s each on 16 vCPUs (AMD EPYC).", "PBEsol single point of a film, in VASP, 3 runs (5 to 6 atoms): 200 to 226 s each on 16 vCPUs (AMD EPYC, Intel Xeon).", "PBEsol single point of a bulk crystal, in VASP (1 atoms): 42 s on 16 vCPUs (Intel Xeon).", "RPBE bands of a film, in VASP, 2 runs (5 to 6 atoms): 2,378 to 3,455 s each on 16 vCPUs (AMD EPYC, Intel Xeon).", "RPBE single point of a film, in VASP, 3 runs (5 to 6 atoms): 208 to 262 s each on 16 vCPUs (Intel Xeon).", "RPBE single point of a bulk crystal, in VASP (1 atoms): 30 s on 16 vCPUs (AMD EPYC).", "r²SCAN relaxation of a molecule, in VASP, 2 runs (2 atoms): 20 to 36 s each on 16 vCPUs (Intel Xeon).", "r²SCAN single point of a molecule, in VASP (2 atoms): 18 s on 16 vCPUs (AMD EPYC).", "PBEsol relaxation of a molecule, in VASP, 2 runs (2 atoms): 10 to 11 s each on 16 vCPUs (Intel Xeon).", "PBEsol single point of a molecule, in VASP (2 atoms): 6 s on 16 vCPUs (Intel Xeon).", "RPBE relaxation of a molecule, in VASP, 2 runs (2 atoms): 8 to 14 s each on 16 vCPUs (AMD EPYC).", "RPBE single point of a molecule, in VASP (2 atoms): 9 s on 16 vCPUs (AMD EPYC)."]}